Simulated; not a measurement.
{"formula": "Ho2O2S", "space_group": "P-3m1", "property": "shifts of the vibrations at Γ with pressure", "method": {"name": "harmonic modes at Γ, from force constants by perturbation theory in r²SCAN, in cells with 2% less and more volume, with the shape and atoms relaxed", "program": "Our DFT code, with our own scripts for the modes and their slopes", "known_error": "In our tests on 14 insulators without moments, half of 62 measured slopes, all under 10 cm⁻¹ per GPa, were met within 0.4, and nine in ten within 1.1."}, "notes": ["A Grüneisen parameter is −d ln ν/d ln V, and a slope is that times the frequency over the bulk modulus, both at zero pressure and 0 K.", "In our tests, two codes' Grüneisen parameters differed by up to 0.15 for lines above 170 cm⁻¹, and mostly by up to 0.4 for those from 90 to 150, and none under 90 was compared. For a line near 90 cm⁻¹ that pressure softens fast, they were −5.9 and −4.4.", "Polar modes are taken at their transverse frequencies.", "Our tests of these vibrations against measurement had no crystal with a partly filled 4f shell in the core.", "The remaining notes are on the crystal's structure and ground state.", "Ho is calculated as trivalent, with its 4f electrons held in the core, so their moment and levels are left out. Its PAW file is pslibrary's, regenerated with an added f projector that was set by agreement with VASP.", "The gap in r²SCAN is usually too narrow, but the 4f levels that are left out, above all Pr's and Tb's, can really lie inside a wide gap, and make the real one narrower still."], "caution": "The crystal's structure or ground state is in some doubt; see the notes after the results.", "structure": {"cell": {"a": 3.761, "c": 6.551}, "sites": [["Ho", "2d", "1/3", "2/3", 0.2834], ["O", "2d", "1/3", "2/3", 0.6289], ["S", "1a", 0, 0, 0]], "relaxed_in": "r²SCAN", "starting_structure": "a calculated one from the Materials Project"}, "values": {"highest_mode_slope_cm-1_per_GPa": 3.0, "highest_mode_gruneisen_parameter": 0.85, "least_gruneisen_parameter_of_modes_from_50_cm-1": 0.78, "modes": [{"frequency_cm-1": 107, "symmetry": "Eg", "allowed_in": "Raman", "gruneisen_parameter": 1.3, "slope_cm-1_per_GPa": 1.0, "kinetic_energy_and_motion": "Ho 98%"}, {"frequency_cm-1": 194, "symmetry": "A1g", "allowed_in": "Raman", "gruneisen_parameter": 1.09, "slope_cm-1_per_GPa": 1.6, "kinetic_energy_and_motion": "Ho 99%"}, {"frequency_cm-1": 206, "symmetry": "Eu", "allowed_in": "infrared", "gruneisen_parameter": 2.56, "slope_cm-1_per_GPa": 3.9, "kinetic_energy_and_motion": "S 90%"}, {"frequency_cm-1": 250, "symmetry": "A2u", "allowed_in": "infrared", "gruneisen_parameter": 2.66, "slope_cm-1_per_GPa": 4.9, "kinetic_energy_and_motion": "S 74%"}, {"frequency_cm-1": 383, "symmetry": "Eu", "allowed_in": "infrared", "gruneisen_parameter": 1.86, "slope_cm-1_per_GPa": 5.3, "kinetic_energy_and_motion": "O 92%; stretches Ho–O"}, {"frequency_cm-1": 452, "symmetry": "A2u", "allowed_in": "infrared", "gruneisen_parameter": 0.78, "slope_cm-1_per_GPa": 2.6, "kinetic_energy_and_motion": "O 80%, S 18%; stretches Ho–O"}, {"frequency_cm-1": 454, "symmetry": "Eg", "allowed_in": "Raman", "gruneisen_parameter": 1.52, "slope_cm-1_per_GPa": 5.1, "kinetic_energy_and_motion": "O 98%; stretches Ho–O"}, {"frequency_cm-1": 482, "symmetry": "A1g", "allowed_in": "Raman", "gruneisen_parameter": 0.85, "slope_cm-1_per_GPa": 3.0, "kinetic_energy_and_motion": "O 99%; stretches Ho–O"}], "bulk_modulus_GPa": 134, "percent_change_of_axes_for_1_percent_of_volume": {"a": 0.32, "c": 0.36}}, "ground_state": {"method": "r²SCAN", "program": "our DFT code", "energy_above_hull_meV_per_atom": 0, "magnetic_order_without_4f_moments": "none"}, "repeats": [{"of": "the vibrations' shifts with pressure", "report": ["The three cells' force constants were calculated again, by displacements in VASP with r²SCAN, which gives a Grüneisen parameter of 0.79 at 451 cm⁻¹ and 0.86 at 478 cm⁻¹. The strained cells and the bulk modulus are the first calculation's, and weren't repeated.", "The f projector that our DFT code uses for Ho was set by agreement with VASP, so the two codes aren't wholly independent here."]}], "notes_on_the_results": {"notes": ["A separate calculation of its harmonic spectrum, by frozen waves, found no imaginary mode at its own wavevectors.", "The remaining notes are on the crystal's structure and ground state.", "Learned potentials relaxed some other structures of this formula and put them higher, and DFT didn't calculate them, so one may still be lower."]}, "run_times": {"this_property": ["Our DFT code, r²SCAN relaxation in a fixed cell, 5 runs (5 atoms, 576 k-points): from 8 s (1 step) to 13 s (4 steps) on 4 vCPUs (AMD EPYC), summing to 50 s.", "Our DFT code, r²SCAN DFPT Γ-point phonons with their ground state, 3 runs (5 atoms, 144 k-points): 43 to 47 s each on 4 vCPUs (Intel Xeon), summing to 2.2 min.", "Together these used 12 vCPU-minutes."]}}